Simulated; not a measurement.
{"material": "ZrNCl on PtSe₂", "family": "stacked monolayers of unlike semiconductors", "design": {"first": "PtSe2", "second": "ZrNCl"}, "what": "The band offsets of one monolayer on another. The barrier for an electron is the second sheet's conduction edge less the first's, and for a hole the first's valence edge less the second's. Where a sheet's two faces are of different elements, the one named last faces the other sheet. A polar sheet's free structure may be given either way up. No sheet's stability was tested. Structures are Cartesian, in Å.", "method": "Each free sheet is relaxed in r²SCAN+rVV10 within its structure type, after a rough relaxation in PBEsol. Its band edges against the vacuum are HSE06's, with r²SCAN's shift by spin–orbit coupling. A slightly strained common cell, relaxed in r²SCAN+rVV10, adds the dipole that joining makes. It stands for a twisted or incommensurate stack, on which the spacing and binding depend. The sheets' mixing of states and screening of each other are left out, as are excitons, and an alloy is one ordered cell. All is in VASP, without spin polarisation.", "check_against_measurements": {"summary": "No barrier for electrons was scored against a measurement in this family. Five between dichalcogenides of Mo, W or Pt were missed by 0.07 eV on average (Baranowski 2017, Li 2021, Catanzaro 2023, Zhao 2024, Zhang 2025). The one that was found for another sheet, from MoS₂ into BN, is converted from two measurements for holes that disagree (Xing 2020, Huberich 2026), and the calculation is 1.3 eV under their mean. The barrier for holes failed its check, mostly through doubtful measurements that it missed by up to 2.8 eV, as from WSe₂ into SnS₂ (Zribi 2019). It was 0.4 to 0.5 eV too small into BN from three dichalcogenides (Ulstrup 2019, Sushko 2020, Magorrian 2022), and 0.4 too large from MoSe₂ into PbI₂ (Xiao 2020). From WS₂ into GaS it is 0.97 eV, against 0.58 for stoichiometric GaS and 0.92 for a sulphur-poor film (Lu 2021). The least change below is a guess from those misses. No binding energy was checked.", "properties": {"barrier for electrons": {"bar": "unchecked", "least_change_taken_as_resolved": "0.6 eV"}}, "failed": {"barrier for holes": "an error in a change of 1.12 eV, against a bar of 0.35 and 1.07 for predicting no change, mostly through three doubtful measurements among nine"}}, "caution": "Some of these results are doubtful; see the notes after them.", "first": {"name": "PtSe2", "formula": "PtSe2", "structure_type": "octahedra, like CdI₂", "edges_against_the_facing_vacuum_eV": {"r2SCAN": {"valence": -5.928, "conduction": -4.34}, "HSE06": {"valence": -6.099, "conduction": -4.167}, "HSE06_with_spin_orbit_shift": {"valence": -5.895, "conduction": -4.154}}, "edges_in_this_cell's_zone": ["Γ", "0.49 Å⁻¹ from Γ"], "gap_eV": 1.741, "least_direct_gap_eV": 2.075, "vacuum_rise_from_far_to_facing_side_eV": 0.0, "before_relaxing": {"symbols": ["Se", "Pt", "Se"], "cell": [[3.6608, 0.0, 0.0], [-1.8304, 3.170346, 0.0], [0.0, 0.0, 16.888908]], "positions": [[-0.0, 2.113564, 7.0], [0.0, 0.0, 8.444454], [1.8304, 1.056782, 9.888908]]}, "relaxed": {"symbols": ["Se", "Pt", "Se"], "cell": [[3.688999, 0.0, 0.0], [-1.844499, 3.194767, 0.0], [0.0, 0.0, 16.65252]], "positions": [[-0.0, 2.129845, 7.0], [-0.0, 0.0, 8.32626], [1.844499, 1.064922, 9.65252]]}}, "second": {"name": "ZrNCl", "formula": "ZrNCl", "structure_type": "like β-ZrNCl", "edges_against_the_facing_vacuum_eV": {"r2SCAN": {"valence": -6.923, "conduction": -4.716}, "HSE06": {"valence": -7.365, "conduction": -4.481}, "HSE06_with_spin_orbit_shift": {"valence": -7.365, "conduction": -4.483}}, "edges_in_this_cell's_zone": ["Γ", "K"], "gap_eV": 2.881, "least_direct_gap_eV": 3.187, "vacuum_rise_from_far_to_facing_side_eV": -0.0, "before_relaxing": {"symbols": ["Cl", "Zr", "N", "N", "Zr", "Cl"], "cell": [[3.62, 0.0, 0.0], [-1.81, 3.135012, 0.0], [0.0, 0.0, 20.143708]], "positions": [[1.81, 1.045004, 7.0], [0.0, 0.0, 8.771854], [-0.0, 2.090008, 9.221854], [0.0, 0.0, 10.921854], [-0.0, 2.090008, 11.371854], [1.81, 1.045004, 13.143708]]}, "relaxed": {"symbols": ["Cl", "Zr", "N", "N", "Zr", "Cl"], "cell": [[3.605669, 0.0, 0.0], [-1.802835, 3.122601, 0.0], [0.0, 0.0, 20.232315]], "positions": [[1.802835, 1.040867, 7.0], [0.0, -0.0, 8.803427], [0.0, 2.081734, 9.259078], [0.0, -0.0, 10.973237], [0.0, 2.081734, 11.428889], [1.802835, 1.040867, 13.232315]]}}, "alignment": "type II, with electrons in ZrNCl and holes in PtSe₂, 1.31 eV apart", "barriers_from_first_into_second_eV": {"electron": -0.431, "hole": 1.571}, "stack": {"principal_strains": [[-0.0112, -0.0112], [0.0116, 0.0116]], "spacing_A": 3.436, "rigid_binding_meV_per_A2": 12.68, "rise_of_second_sheet_by_the_dipole_eV": -0.102, "before_relaxing": {"symbols": ["Se", "Pt", "Se", "Se", "Pt", "Se", "Se", "Pt", "Se", "Se", "Pt", "Se", "Se", "Pt", "Se", "Se", "Pt", "Se", "Se", "Pt", "Se", "Cl", "Zr", "N", "N", "Zr", "Cl", "Cl", "Zr", "N", "N", "Zr", "Cl", "Cl", "Zr", "N", "N", "Zr", "Cl", "Cl", "Zr", "N", "N", "Zr", "Cl", "Cl", "Zr", "N", "N", "Zr", "Cl", "Cl", "Zr", "N", "N", "Zr", "Cl", "Cl", "Zr", "N", "N", "Zr", "Cl"], "cell": [[9.650569, 0.0, 0.0], [-4.825286, 8.357637, 0.0], [0.0, 0.0, 26.160835]], "positions": [[4.135958, 0.795965, 7.0], [6.203937, 1.193948, 8.32626], [4.825285, 2.785878, 9.65252], [3.446631, 4.37781, 7.0], [5.51461, 4.775793, 8.32626], [4.135958, 6.367723, 9.65252], [0.689326, 1.989913, 7.0], [2.757305, 2.387896, 8.32626], [1.378653, 3.979827, 9.65252], [2.757304, 7.959654, 7.0], [0.0, 0.0, 8.32626], [8.271916, 1.59193, 9.65252], [-1e-06, 5.571758, 7.0], [2.067978, 5.969741, 8.32626], [0.689326, 7.561671, 9.65252], [6.893263, 3.183861, 7.0], [-0.689327, 3.581844, 8.32626], [-2.067979, 5.173775, 9.65252], [-3.446633, 6.765706, 7.0], [-1.378654, 7.163689, 8.32626], [2.067979, 0.397982, 9.65252], [0.309999, 5.741758, 19.160835], [1.688652, 7.333689, 17.357408], [2.377978, 5.343775, 16.901757], [1.688652, 7.333689, 15.187598], [2.377978, 5.343775, 14.731946], [0.309999, 5.741758, 12.92852], [3.067304, 3.353862, 19.160835], [4.445957, 4.945793, 17.357408], [5.135284, 2.955879, 16.901757], [4.445957, 4.945793, 15.187598], [5.135284, 2.955879, 14.731946], [3.067304, 3.353862, 12.92852], [5.82461, 0.965965, 19.160835], [7.203263, 2.557896, 17.357408], [7.89259, 0.567983, 16.901757], [7.203263, 2.557896, 15.187598], [7.89259, 0.567983, 14.731946], [5.82461, 0.965965, 12.92852], [6.513936, 4.54781, 19.160835], [-1.75798, 6.139741, 17.357408], [-1.068654, 4.149827, 16.901757], [-1.75798, 6.139741, 15.187598], [-1.068654, 4.149827, 14.731946], [6.513936, 4.54781, 12.92852], [-0.379327, 2.159913, 19.160835], [0.999326, 3.751844, 17.357408], [1.688652, 1.761931, 16.901757], [0.999326, 3.751844, 15.187598], [1.688652, 1.761931, 14.731946], [-0.379327, 2.159913, 12.92852], [-2.447307, 8.129654, 19.160835], [3.756632, 1.363948, 17.357408], [-0.379328, 7.731672, 16.901757], [3.756632, 1.363948, 15.187598], [-0.379328, 7.731672, 14.731946], [-2.447307, 8.129654, 12.92852], [3.75663, 6.935706, 19.160835], [0.31, 0.17, 17.357408], [5.82461, 6.537723, 16.901757], [0.31, 0.17, 15.187598], [5.82461, 6.537723, 14.731946], [3.75663, 6.935706, 12.92852]]}, "relaxed": {"symbols": ["Se", "Pt", "Se", "Se", "Pt", "Se", "Se", "Pt", "Se", "Se", "Pt", "Se", "Se", "Pt", "Se", "Se", "Pt", "Se", "Se", "Pt", "Se", "Cl", "Zr", "N", "N", "Zr", "Cl", "Cl", "Zr", "N", "N", "Zr", "Cl", "Cl", "Zr", "N", "N", "Zr", "Cl", "Cl", "Zr", "N", "N", "Zr", "Cl", "Cl", "Zr", "N", "N", "Zr", "Cl", "Cl", "Zr", "N", "N", "Zr", "Cl", "Cl", "Zr", "N", "N", "Zr", "Cl"], "cell": [[9.650569, 0.0, 0.0], [-4.825286, 8.357637, 0.0], [0.0, 0.0, 26.304666]], "positions": [[4.133855, 0.797527, 7.000126], [6.201872, 1.192746, 8.350765], [4.828766, 2.785474, 9.705622], [3.446971, 4.380501, 7.001705], [5.517652, 4.774256, 8.349502], [4.13951, 6.362378, 9.69106], [0.689017, 1.993109, 7.001499], [2.75749, 2.391518, 8.351503], [1.376657, 3.979215, 9.707574], [2.752898, 7.957172, 7.000364], [-0.001546, 8.3e-05, 8.34633], [8.265555, 1.58838, 9.698426], [-0.000865, 5.570445, 7.003715], [2.065822, 5.968468, 8.353205], [0.688929, 7.562383, 9.705774], [6.896079, 3.181336, 7.000418], [-0.689319, 3.581797, 8.353791], [-2.06396, 5.177153, 9.701651], [-3.444324, 6.765111, 7.0], [-1.377576, 7.164969, 8.350977], [2.065225, 0.404077, 9.691235], [0.31139, 5.742911, 19.304093], [1.688403, 7.333471, 17.516328], [2.378969, 5.344609, 17.072462], [1.686101, 7.333745, 15.366999], [2.377228, 5.343935, 14.923293], [0.308982, 5.741221, 13.128207], [3.065819, 3.354865, 19.304171], [4.444997, 4.943626, 17.515104], [5.135084, 2.955302, 17.071692], [4.444467, 4.944087, 15.365281], [5.135063, 2.955452, 14.920395], [3.066084, 3.354853, 13.128768], [5.825491, 0.966714, 19.303704], [7.202832, 2.558104, 17.516085], [7.893159, 0.567164, 17.072984], [7.203231, 2.558513, 15.366042], [7.89281, 0.567849, 14.925792], [5.827564, 0.96921, 13.128388], [6.513865, 4.547126, 19.304666], [-1.757582, 6.138863, 17.515664], [-1.068122, 4.148937, 17.073182], [-1.756942, 6.136577, 15.366993], [-1.067892, 4.149228, 14.923683], [6.505398, 4.543577, 13.134672], [-0.379072, 2.160527, 19.303682], [1.000185, 3.752618, 17.516111], [1.689623, 1.762975, 17.072274], [1.000072, 3.753864, 15.366919], [1.689407, 1.762979, 14.923869], [-0.370601, 2.163668, 13.137643], [-2.447795, 8.129437, 19.303314], [3.756878, 1.363637, 17.514772], [-0.380763, 7.731996, 17.072439], [3.757682, 1.364518, 15.364385], [-0.379229, 7.730323, 14.923097], [-2.442852, 8.120569, 13.14743], [3.756445, 6.934826, 19.304654], [0.311498, 0.169861, 17.517319], [5.824255, 6.536779, 17.072259], [0.311767, 0.171372, 15.36798], [5.824488, 6.536496, 14.925863], [3.751396, 6.944621, 13.148581]]}}, "notes_on_the_results": {"warnings": ["One barrier is too near zero for this method to settle the type of alignment."]}, "run_times": ["r²SCAN+rVV10 relaxation of a free sheet in VASP, on 9×9 k-points, 2 runs (3 to 6 atoms): 258 to 599 s each on 16 vCPUs (AMD EPYC, Intel Xeon).", "r²SCAN and HSE06 bands of a free sheet in VASP, on 12×12 k-points (3 atoms): 101 s on 16 vCPUs (AMD EPYC).", "r²SCAN bands of a free sheet with spin–orbit coupling in VASP, on 24×24 k-points (3 atoms): 111 s on 16 vCPUs (AMD EPYC).", "r²SCAN and HSE06 bands of a free sheet in VASP, on 18×18 k-points (6 atoms): 616 s on 16 vCPUs (AMD EPYC).", "r²SCAN bands of a free sheet with spin–orbit coupling in VASP, on 36×36 k-points (6 atoms): 454 s on 16 vCPUs (AMD EPYC).", "r²SCAN+rVV10 search for the stack's spacing in VASP, on 3×3 k-points (63 atoms): 1,752 s on 16 vCPUs (AMD EPYC).", "r²SCAN+rVV10 relaxation of the stack in VASP, on 3×3 k-points (63 atoms): 3,188 s on 16 vCPUs (AMD EPYC).", "r²SCAN+rVV10 energy and dipole of the stack in VASP, on 3×3 k-points (63 atoms): 1,141 s on 16 vCPUs (AMD EPYC).", "r²SCAN+rVV10 energy and dipole of the stack's lower sheet in VASP, on 3×3 k-points (21 atoms): 256 s on 16 vCPUs (AMD EPYC).", "r²SCAN+rVV10 energy and dipole of the stack's upper sheet in VASP, on 3×3 k-points (42 atoms): 1,174 s on 16 vCPUs (AMD EPYC)."]}